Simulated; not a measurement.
{"formula": "Y2Co2Al", "space_group": "C2/c", "property": "relaxed structure and formation energy", "method": {"name": "r²SCAN", "program": "dft", "known_error": "On magnetic metals in our tests, it missed measured formation enthalpies by 0.08 eV per atom and volumes by 2% on average. Its competing phases and elements may have used one too. Put on one zero, their energies agreed within 0.13 meV per atom in nine of ten, but about one magnetic run in fifty ended in another state."}, "notes": ["A learned potential took the relaxation's first steps, and DFT finished it. No distortion of lower symmetry was looked for, except any that an order of spins or orbitals brings, so the crystal may be unstable against one.", "The hull is built from a list of measured and predicted phases of these elements, in the same method. Most of those were relaxed by a learned potential and then loosely by DFT, which in a few left the potential's cell as it was.", "In our tests the cohesive energies of 22 transition metals missed by 0.4 eV per atom on average, and a compound carries its elements' errors in proportion.", "The states at the Fermi level are averaged over about 0.1 eV.", "The formation energy is relative to hcp Y (ferromagnetic in r²SCAN, unlike the real metal; the moments lower that metal by about 40 meV per Y atom), ferromagnetic fcc Co (lower in r²SCAN than its usual form) and fcc Al.", "r²SCAN puts the magnetic metals Cr, Fe and Co too low in energy beside many of their compounds, so one that has been made can seem unstable, most of all where that element is among its competing phases. In our tests, the formation energies of CoSb, Co₂P, Zr₂Co, HfCo₂, FeGe, FeSi and Cr₃Si lay about 0.1 to 0.2 eV per atom above measured ones, but those of Pt's alloys with Cr or Fe (CrPt₃, FePt, FePt₃ and Fe₃Pt) lay about as far below.", "r²SCAN can give a metal moments that are too large, or that the real one lacks, and can choose the wrong order."], "values": {"formation_energy_eV_per_atom": -0.264, "energy_above_hull_meV_per_atom": 16, "cohesive_energy_eV_per_atom": 4.52, "band_gap_eV": 0.0, "states_at_fermi_level_per_eV_per_atom": 0.71, "unenhanced_sommerfeld_coefficient_mJ_per_K2_per_mol_of_atoms": 1.66, "density_g_per_cm3": 5.71, "volume_Å3_per_atom": 18.78, "magnetic_order": "antiferromagnetic", "kind_of_order_is_decided_in_this_method": true, "net_moment_μB_per_formula_unit": 0.0, "dimensions_of_bonding": 3, "is_polar": false, "nearest_neighbours_Å": {"Co–Co": 2.27, "Co–Al": 2.54, "Y–Co": 2.87}, "neighbours": {"Y": "6 Co at 2.87 to 2.96 Å, 4 Al at 3.14 to 3.34 Å and 5 Y at 3.46 to 3.49 Å", "Co": "1 Co at 2.27 Å, 2 Al at 2.54 and 2.57 Å and 6 Y at 2.87 to 2.96 Å", "Al": "4 Co (2 at 2.54 and 2 at 2.57 Å) and 8 Y at 3.14 to 3.34 Å [distorted icosahedron]"}, "lowest_mixture_of_other_formulas": [{"formula": "Y7Co6Al7", "space_group": "P4/mbm", "share_of_atoms": 0.396, "formation_energy_eV_per_atom": -0.397, "structure_is_by_analogy": true}, {"formula": "Y3Co8", "space_group": "Im-3m", "share_of_atoms": 0.358, "formation_energy_eV_per_atom": -0.14, "structure_is_by_analogy": true}, {"formula": "Y8CoAl3", "space_group": "P6_3mc", "share_of_atoms": 0.245, "formation_energy_eV_per_atom": -0.295, "structure_is_by_analogy": true}], "energy_above_that_mixture_meV_per_atom": 16}, "structure": {"cell": {"a": 9.328, "b": 5.467, "c": 7.584, "beta": 103.8}, "sites": [["Y", "8f", 0.1469, 0.1456, 0.1465], ["Co", "8f", 0.1452, 0.3512, 0.5072], ["Al", "4e", 0, 0.624, 0.25]], "relaxed_in": "r²SCAN", "before_relaxation": {"source": "a calculated one from the Alexandria database", "space_group": "C2/c", "cell": {"a": 9.438, "b": 5.419, "c": 7.536, "beta": 103.89}, "sites": [["Y", "8f", 0.1463, 0.1465, 0.146], ["Co", "8f", 0.1427, 0.3534, 0.5051], ["Al", "4e", 0, 0.6233, 0.25]]}}, "notes_on_the_results": {"notes": ["Another structure of this formula, one built by analogy with a form of Tb₂Co₂Al, in space group Immm, lies 7 meV per atom below the crystal. That structure has a formation energy of −0.271 eV per atom and 19.1 Å³ per atom, and is listed with 5 atoms in its primitive cell. On its own mesh of k-points, that structure's gap is zero in r²SCAN."]}, "run_times": {"relaxation_and_ground_state": ["The learned potential PET-OMat, first guess at the structure, which DFT may not use (10 atoms): 10 s on 4 vCPUs (AMD EPYC).", "r²SCAN single point, 2 runs (10 atoms): 16 s (240 k-points, light settings) and 20 s (64 k-points, spin-polarised) on 4 vCPUs (AMD EPYC).", "r²SCAN single point, 11 runs (spin-polarised): from 13 s (10 atoms, 240 k-points, light settings) to 38 s (20 atoms, 270 k-points) on 16 vCPUs (AMD EPYC), summing to 4.3 min.", "r²SCAN relaxation, 2 runs (spin-polarised): 29 s (10 atoms, 200 k-points, 6 steps) and 29 s (20 atoms, 100 k-points, 5 steps) on 16 vCPUs (AMD EPYC).", "r²SCAN single point, 4 runs (spin-polarised, light settings): from 1.7 min (40 atoms, 60 k-points) to 4.7 min (10 atoms, 240 k-points) on 16 vCPUs (AMD EPYC), summing to 10 min.", "r²SCAN single point with band energies (20 atoms, 270 k-points, bands at 192 k-points, spin-polarised): 70 s on 16 vCPUs (AMD EPYC).", "Together these used 4.4 vCPU-hours."]}}